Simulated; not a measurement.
{"formula": "Sr3MnN3", "space_group": "P6_3/m", "property": "vacancy", "of": {"defect": "N vacancy", "charge": 0}, "method": {"name": "r²SCAN supercell, relaxed in a fixed cell", "program": "dft", "known_error": "In 25 pure metals the vacancy's energy was 0.3 eV from the measured one on average and up to 1.1 eV off; no alloy or metallic compound was checked, and of magnetic compounds only two oxides, whose O vacancies were 0.3 and 0.9 eV too high."}, "notes": ["It is in a ferromagnetic supercell of 56 atoms that repeats every 9.3 Å.", "In the compound the chemical potential of N is at most its element's, and wherever it is lower, the vacancy costs less by as much.", "The remaining notes are on the crystal's structure and ground state.", "r²SCAN can give a metal moments that are too large, or that the real one lacks, and can choose the wrong order."], "caution": "The crystal's structure or ground state is in some doubt; see the notes after the results.", "values": {"formation_energy_with_its_atom_put_in_its_element_eV": 2.69, "the_same_with_no_atom_moved_eV": 2.94, "element_as": "N₂ molecules", "change_of_net_moment_muB": 1.0}, "structure": {"cell": {"a": 7.633, "c": 5.274}, "sites": [["Sr", "6h", 0.3633, 0.0889, 0.25], ["Mn", "2c", "1/3", "2/3", 0.25], ["N", "6h", 0.1203, 0.6942, 0.25]], "relaxed_in": "r²SCAN", "starting_structure": "a calculated one from the Materials Project"}, "ground_state": {"method": "r²SCAN", "program": "dft", "energy_above_hull_meV_per_atom": 0, "magnetic_order": "ferromagnetic"}, "notes_on_the_results": {"notes": ["Relaxing moves the nearest atom, Mn, by 0.08 Å outwards.", "A learned potential (PET-OMat) gave DFT its first guess, and found no other low minimum by pushing the atoms around this vacancy.", "The remaining notes are on the crystal's structure and ground state.", "Learned potentials relaxed some other structures of this formula and put them higher, and DFT didn't calculate them, so one may still be lower.", "Without a U, r²SCAN may turn an insulating nitride with moments into a metal: in our tests HSE06 opened a gap of over 0.3 eV in 12 of 40 such metals."]}, "run_times": {"this_property": ["The learned potential PET-OMat, relaxations of a supercell with a vacancy (55 atoms, 1 defect position): 50 s on 16 vCPUs (AMD EPYC).", "r²SCAN relaxation in a fixed cell, 2 runs (18 k-points, spin-polarised): 57 s (56 atoms, 5 steps) and 2.7 min (55 atoms, 6 steps) on 16 vCPUs.", "r²SCAN single point, 3 runs (spin-polarised): from 40 s (14 atoms, 72 k-points) to 9.8 min (55 atoms, 18 k-points) on 4 vCPUs (Intel Xeon), summing to 20 min.", "r²SCAN single point (55 atoms, 160 k-points, spin-polarised): 13 min on 16 vCPUs (Intel Xeon).", "Together these used 6.0 vCPU-hours.", "Its runs, timed or not, include those on the perfect crystal, but not any shared ones behind its element's energy."]}}